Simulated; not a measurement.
{"formula": "Ra2AmSbO6", "space_group": "R-3m", "property": "Mössbauer parameters", "of": {"nucleus": "121Sb"}, "method": {"name": "r²SCAN", "program": "dft", "known_error": "In our tests its isomer shifts missed 16 measured ones by 0.5 mm/s on average, and its quadrupole couplings missed 83 measured ones of various elements, three of them Sb's, by 10% in the median."}, "notes": ["The parameters are for atoms at rest. Velocities are for the γ ray of 37.13 keV. The coupling is eQVzz, for the ground level's tabulated quadrupole moment Q of −543 mb (Stone, IAEA, INDC(NDS)-0833, 2021).", "The hyperfine field rests on the calculated magnetic order, leaves out its orbital and dipolar parts, and isn't given as a value. At Sb in Pd₂MnSb it was 15% too large (Phys. Rev. C 13, OSTI 7362589).", "The isomer shift is against InSb, from the density at the nucleus by a straight line that is fitted to the measured shifts of 16 sites. In our tests that line put InSb itself at +0.47 mm/s, and not at zero. How well it ranks similar crystals hasn't been tested.", "Spin–orbit coupling is left out, which can move the gradients at and beside Am and Sb. In our tests it moved some heavy elements' by next to nothing, and Bi's in Bi₂Se₃ by over half.", "The gradients are those of the magnetic state, whose order, uneven filling of the orbitals or slight distortion can give a site a gradient or an asymmetry that the structure's symmetry forbids.", "The remaining notes are on the crystal's structure and ground state.", "Nearly all the compounds of Am and Ra from which the hull is built are copies of like elements' compounds, so a missing competing phase is likelier than usual.", "A partly filled 5f shell has several states in r²SCAN, and a calculation can end in one that is up to 0.1 eV per atom above the lowest, with another gap and another ranking of the magnetic orders. In our tests against measurement, r²SCAN bound trivalent americium too weakly, by about 0.8 eV for each Am atom, and tetravalent by 0.4. So it can make americium divalent where it really isn't.", "The ground state's moments on americium are the spins alone, without the orbital moments that spin–orbit coupling brings. In trivalent americium, the usual kind, the orbital moment cancels the spin, so americium may really have no moment.", "r²SCAN puts the filled 5f levels of americium too high and the empty ones too low, so the real gap may be much wider than r²SCAN's, as it was by 1.5 to 2 eV in our tests of three dioxides.", "The ground state's two gaps alone don't show whether spin–orbit coupling has inverted the bands.", "With spin–orbit coupling a gap in r²SCAN is usually too narrow, unless the bands are inverted, so it needn't be nearer the real one than the gap without.", "r²SCAN can choose the wrong magnetic order, or give one to a crystal that really has none."], "caution": "The crystal's structure or ground state is in some doubt; see the notes after the results.", "values": {"sites": {"Sb": {"isomer_shift_mm_per_s": 7.71, "quadrupole_coupling_mm_per_s": 0.14, "Vzz_1e21_V_per_m2": -0.32, "asymmetry": 0, "Vzz_axis": "along c", "contact_hyperfine_field_T": null}}}, "structure": {"cell": {"a": 6.132, "c": 14.922}, "sites": [["Ra", "6c", 0, 0, 0.2503], ["Am", "3a", 0, 0, 0], ["Sb", "3b", 0, 0, 0.5], ["O", "18h", 0.1543, 0.8457, 0.5775]], "relaxed_in": "r²SCAN", "starting_structure": "a guess, made by putting other elements into another crystal's structure, with its cell estimated from like compounds, by learned potentials and a fit to DFT's volumes"}, "ground_state": {"method": "r²SCAN", "program": "dft", "energy_above_hull_meV_per_atom": 0, "magnetic_order": "ferromagnetic", "kind_of_order_is_decided_in_this_method": false}, "notes_on_the_results": {"notes": ["At Sb the calculation gives a contact hyperfine field of +32.9 T, counted as positive along the crystal's net spin moment.", "By Löwdin's projections, Sb's valence shell holds 0.96 s and 1.79 p electrons, of which the p orbital along the axis of Vzz holds 0.60 electrons, and the two across it 0.60 each on average. These counts move charge from anions to cations, so they compare only between sites with like neighbours, and to about 0.03 electron. In our tests an imbalance of under 0.2 electron followed the gradient poorly. In a few test crystals an s electron was worth about −19 mm/s of shift, and a p electron +1.", "The remaining notes are on the crystal's structure and ground state.", "The crystal's structure is within 0.1 Å of space group Fm-3m.", "The crystal's relaxation began in space group R-3 with 10 atoms in the primitive cell, and ended within 0.03 Å of the higher symmetry of space group R-3m.", "The magnetic order is undecided, since the lowest states are too close to rank with confidence.", "The gap depends on the order: in r²SCAN and on the same k-points, another state, with opposed spins and no net moment, has a gap that is 0.23 eV wider."]}, "run_times": {"this_property": ["r²SCAN single point with electric field gradients (10 atoms, 8×8×8 k-mesh, spin-polarised): 58 s on 16 vCPUs (Intel Xeon).", "r²SCAN single point (10 atoms, 8×8×8 k-mesh, spin-polarised): 29 s on 16 vCPUs (Intel Xeon).", "Together these used 23 vCPU-minutes."]}}